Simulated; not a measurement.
{"formula": "ZrMnSi", "space_group": "Pnma", "property": "vacancy", "of": {"defect": "Mn vacancy", "charge": 0}, "method": {"name": "r²SCAN supercell, relaxed in a fixed cell", "program": "dft", "known_error": "In 25 pure metals the vacancy's energy was 0.3 eV from the measured one on average and up to 1.1 eV off; no alloy or metallic compound was checked, and of magnetic compounds only two oxides, whose O vacancies were 0.3 and 0.9 eV too high."}, "notes": ["It is in an antiferromagnetic supercell of 48 atoms that repeats every 10.1 Å.", "In the compound the chemical potential of Mn is at most its element's, and wherever it is lower, the vacancy costs less by as much.", "The remaining notes are on the crystal's structure and ground state.", "r²SCAN can give a metal moments that are too large, or that the real one lacks, and can choose the wrong order.", "r²SCAN's large moments on Mn made several metals' volumes over 5% too large in our tests."], "caution": "The crystal's structure or ground state is in some doubt; see the notes after the results.", "values": {"formation_energy_with_its_atom_put_in_its_element_eV": 2.32, "the_same_with_no_atom_moved_eV": 2.39, "element_as": "antiferromagnetic δ-Mn (space group Im-3m, lower in r²SCAN than its usual form)", "change_of_net_moment_muB": 4.0}, "structure": {"cell": {"a": 6.556, "b": 3.859, "c": 7.702}, "sites": [["Zr", "4c", 0.0228, 0.25, 0.1773], ["Mn", "4c", 0.1459, 0.25, 0.5613], ["Si", "4c", 0.2712, 0.25, 0.8741]], "relaxed_in": "r²SCAN", "starting_structure": "a calculated one from the Materials Project"}, "ground_state": {"method": "r²SCAN", "program": "dft", "energy_above_hull_meV_per_atom": 0, "magnetic_order": "antiferromagnetic"}, "notes_on_the_results": {"notes": ["Relaxing moves the nearest atoms: 4 Si by between 0.08 Å inwards and 0.03 Å outwards; 2 Mn by 0.03 Å outwards.", "A learned potential (PET-OMat) gave DFT its first guess, and found no other low minimum by pushing the atoms around this vacancy.", "The remaining notes are on the crystal's structure and ground state.", "Only estimates put some other structures of this formula higher, so one may still be lower. They rest partly on a stored DFT result in the DFT code's r²SCAN+rVV10, shifted by a fit to the scale of the DFT code's r²SCAN, and partly on a structure that a learned potential relaxed, and DFT didn't."]}, "run_times": {"this_property": ["The learned potential PET-OMat, relaxations of a supercell with a vacancy (47 atoms, 1 defect position): 19 s on 16 vCPUs (Intel Xeon).", "r²SCAN relaxation in a fixed cell, 2 runs (3×3×3 k-mesh, spin-polarised, 4 steps): 63 s (47 atoms) and 66 s (48 atoms) on 16 vCPUs (AMD EPYC).", "r²SCAN single point, 2 runs (12 atoms, spin-polarised): 72 s (108 k-points) and 78 s (864 k-points) on 4 vCPUs (AMD EPYC).", "r²SCAN single point, 2 runs (47 atoms, spin-polarised): 40 s (3×3×3 k-mesh) and 4.0 min (6×6×6 k-mesh) on 16 vCPUs (AMD EPYC).", "Together these used 2.1 vCPU-hours.", "Its runs, timed or not, include those on the perfect crystal, but not any shared ones behind its element's energy."]}}